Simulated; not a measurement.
{"formula": "Fe3Pt", "space_group": "Fm-3m", "property": "surface energy and work function", "of": {"face": "(1 1 0)", "termination": "Fe3Pt, with Fe3Pt at 2.09 Å beneath it as cut"}, "method": {"name": "r²SCAN on a slab", "program": "dft", "known_error": "In our r²SCAN tests on four faces of Fe and Ni, work functions were 0.25 to 1.0 eV too low, and Fe's mean surface energy matched measurement; other magnets' are untested."}, "notes": ["The slab was started in the crystal's magnetic order, and no other was tried at the face.", "The surface stress is rough: in our test on one face of a metal, it went from 0.8 to 1.9 N/m with the mesh and the thickness.", "The moments are sizes, for each element's outermost atoms, however deep those lie. Each is within a sphere whose radius is about 0.4 of its atom's shortest bond, so a change in that bond at the face changes the value by that alone.", "The cut breaks 32.3 Fe–Fe (2.56 to 2.96 Å) and 32.3 Fe–Pt (2.56 to 2.96 Å) bonds per nm², for the two new faces together.", "The slab is bare and stoichiometric. A learned potential (PET-OMat) chose its cut and starting positions, from which r²SCAN relaxed it. A reconstruction may have been missed, and no other thickness was tried.", "The values leave out spin–orbit coupling.", "The remaining notes are on the crystal's structure and ground state.", "r²SCAN puts the magnetic metals Cr, Fe and Co too low in energy beside many of their compounds, so one that has been made can seem unstable, most of all where that element is among its competing phases.", "r²SCAN can give a metal moments that are too large, or that the real one lacks, and can choose the wrong order."], "caution": "The crystal's structure or ground state is in some doubt; see the notes after the results.", "values": {"surface_energy_J_per_m2": 2.12, "work_function_eV": 4.88, "tensile_surface_stress_averaged_over_directions_N_per_m": 2.7, "outer_atoms_move_out_from_slab_middle_A": {"Fe": {"least": -0.12, "greatest": 0.04}, "Pt": -0.06}, "moment_within_spheres_of_topmost_atoms_μB": {"Fe": {"least": 2.94, "greatest": 3.25}, "Pt": 0.46}, "their_moment_within_spheres_in_the_crystal_μB": {"Fe": {"least": 2.82, "greatest": 3.15}, "Pt": 0.61}}, "structure": {"cell": {"a": 5.923}, "sites": [["Fe", "4a", 0, 0, 0], ["Fe", "8c", 0.25, 0.25, 0.25], ["Pt", "4b", 0.5, 0.5, 0.5]], "relaxed_in": "r²SCAN", "starting_structure": "a calculated one from the Open Quantum Materials Database", "slab": {"atoms": 20, "thickness_A": 10.5, "surface_cell": {"a": 4.19, "b": 5.92, "gamma": 90.0}}}, "ground_state": {"method": "r²SCAN", "program": "dft", "energy_above_hull_meV_per_atom": 26, "magnetic_order": "ferromagnetic"}, "notes_on_the_results": {"notes": ["The remaining notes are on the crystal's structure and ground state.", "The crystal lies 26 meV per atom above another structure of this formula, one from Alexandria in space group Pm-3n."]}, "run_times": {"this_property": ["The learned potential PET-OMat, first guess at the structure, which DFT may not use (4 atoms): 7 s on 4 vCPUs (Intel Xeon).", "The learned potential PET-OMat, screening and relaxations of candidate slabs, 3 runs (at most 96 atoms): from 20 s (1 face) to 86 s (7 faces) on 16 vCPUs, summing to 2.2 min.", "r²SCAN relaxation in a fixed cell, 5 runs (spin-polarised, cell with vacuum): from 24 s (12 atoms, 81 k-points, 4 steps) to 1.7 min (32 atoms, 45 k-points, 6 steps) on 16 vCPUs, summing to 4.0 min.", "r²SCAN single point, 7 runs (spin-polarised): from 18 s (12 atoms, 169 k-points, cell with vacuum) to 2.1 min (24 atoms, 104 k-points, cell with vacuum) on 16 vCPUs (AMD EPYC), summing to 6.6 min.", "r²SCAN single point, 3 runs (4 atoms, spin-polarised): from 44 s (3,211 k-points) to 1.8 min (4,030 k-points) on 4 vCPUs (AMD EPYC), summing to 3.4 min.", "Together these used 3.7 vCPU-hours.", "These runs were for 5 cuts of its faces together."]}}